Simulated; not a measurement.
{"formula": "CaYAsS", "space_group": "R3m", "property": "spin–orbit splittings at the band edges", "method": {"name": "r²SCAN with spin–orbit coupling", "program": "dft", "known_error": "In our tests on 11 semiconductors with no atom heavier than tellurium, r²SCAN's split-off energies were typically 5% under the measured ones (in Carrier and Wei, arXiv:cond-mat/0403409), while its gaps are usually too narrow, and its spin splittings have had only one test against measurement (Sakano et al., arXiv:1205.3005)."}, "notes": ["The bands, and so the gap, were made self-consistent with spin–orbit coupling, with no atom moved.", "Coordinates of k are in the reciprocal axes of the conventional cell."], "structure": {"cell": {"a": 4.091, "c": 20.085}, "sites": [["Ca", "3a", 0, 0, 0], ["Y", "3a", 0, 0, 0.4978], ["As", "3a", 0, 0, 0.7533], ["S", "3a", 0, 0, 0.2468]], "relaxed_in": "r²SCAN", "starting_structure": "a calculated one from the Alexandria database"}, "values": {"r²SCAN_gap_without_the_coupling_eV": 0.7, "r²SCAN_gap_with_the_coupling_eV": 0.62, "valence_top_at": "Γ", "conduction_bottom_at": "zone-boundary point k = (0, 0.5, 1)", "valence_spin_splitting_meV": 0, "valence_spin_splitting_coefficient_α_eV_Å": "under 0.05", "conduction_spin_splitting_meV": 0, "conduction_spin_splitting_coefficient_α_eV_Å": 0.11}, "ground_state": {"method": "r²SCAN", "program": "dft", "energy_above_hull_meV_per_atom": 86, "magnetic_order": "none"}, "notes_on_the_results": {"notes": ["Without the coupling, neither edge is a threefold level that lies clear of the other bands, so no split-off energy is given.", "Spins at the valence edge: the band's two branches lie within 1 meV of each other. Near Γ they have no splitting that is linear in k, or one with a coefficient under 0.05 eV Å.", "Spins at the conduction edge: the band's two branches lie within 1 meV of each other. Near the zone-boundary point k = (0, 0.5, 1) they part by 2αk, with a linear coefficient α of 0.11 eV Å along [1 0 0] and next to nothing across it. The spins keep mostly to one axis, roughly along [1 2 0]. Their component along it makes up 100% of their squared length, with each direction of k weighted by its splitting squared. The points that are equivalent to it, or nearly, have other axes, and over them all the share is 41%. Rashba's pattern makes up 52% of the spins' squared length, with the same weights.", "The remaining notes are on the crystal's structure and ground state.", "At its size, the gap in r²SCAN is typically 20 to 40% too narrow, by our tests, and can be under half the real one."]}, "run_times": {"this_property": ["r²SCAN+SOC single point with band energies (4 atoms, 196 k-points, with a search for the band edges over many further k-points): 11 s on 16 vCPUs (AMD EPYC)."]}}